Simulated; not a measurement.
{"material": "amorphous In₂O₃", "defect": "Ge in place of In", "method": "These results are calculated by density functional theory, in the hybrid HSE06 unless a key names another functional. The film is modelled by 6 periodic cells, with no surface, which were chosen from 8 for a low energy and a wide gap. First the learned potential PET-MAD-S 1.6 quenched them from the melt at about 60 K/ps, with springs to keep hot anions from pairing. r²SCAN then aged each by keeping whichever of over 100 local disturbances lowered it, and r²SCAN+rVV10 relaxed it to zero stress. Plain r²SCAN then relaxed its atoms once more. Each site is a random In atom of a cell. The film only relaxes about the defect, and isn't melted or annealed with it, so an impurity that was there during growth may be bonded otherwise. Our plane-wave PAW DFT code relaxed each charge at fixed volume and spin, first in r²SCAN (500 eV) from distorted starts and from the neighbouring charges' structures, and then in HSE06 (450 eV) from the best of those, at the k-point (¼, ¼, ¼), with Γ too for the band edges. Spin–orbit coupling and zero-point motion are left out. Charged cells have Kumagai and Oba's correction, and vertical levels that of Gake et al., both in our own code, with the film's dielectric constants from perturbation theory in r²SCAN, at Γ in one to three of its cells.", "known_error": "In our tests, mostly on vacancies, H and main-group guests in oxides and nitrides, a site's thermodynamic level in HSE06 moved by 0.05 eV in VASP at the same structures (root mean square), by 0.2 in a cell four times as large, and by 0.2 with 60% more starts, which moved a mean of six sites by 0.1. Most hardly moved, and a few by 1 eV or more. Those starts moved HSE06's vertical levels by 0.4 eV, and formation energies in both HSE06 and r²SCAN by 0.2, apart from two sites in Si₃N₄. Where we compared them, HSE06's gaps of such cells lay from about 1.5 eV under measured ones (SiO₂ and AlN) to about 1 over (Nb₂O₅), so whether a level near an edge is in a real film's gap isn't settled.", "check_against_measurements": "In HSE06, eleven vertical levels in amorphous oxides were 0.9 eV from measured absorption, photoemission and detrapping energies (root mean square), which misses our bar of 0.6, though an absorption also has the attraction that these leave out. The error in a change was 1.2 eV, against 2.1 for predicting none. HSE06's thermodynamic levels in two silicate glasses failed against redox potentials in melts: under 80% of pairs were in order, and changes were worse than predicting none. A melt compensates each charge and these cells don't, and the errors follow the defect's charge, by about 1 eV for each unit.", "definitions": "A level is the Fermi level at which two relaxed charges are equal in energy, whatever barrier lies between them. A vertical level keeps the atoms of its first charge, and has no attraction between electron and hole. Each method's edges are its own highest filled and lowest empty levels of the same cell with nothing added. They can be tail states, and they and the film's own traps can lie on the miscoordinated atoms that a fast quench leaves. U is the level at which a charge gains an electron less that at which it loses one. It is given only at sites where every carrier is on or beside the defect, and the spin on the Ge changes in both steps with no bond between anions made or broken, so its mean needn't be the difference of the mean levels. A carrier counts as spread if under about half of it lies in a sphere of 15 atoms' volume. So small a cell can't hold a shallow, hydrogen-like state. A state with no unpaired electron is spin-restricted. Each method has its own state of each charge, which is the lowest that it found, except that one with a spread carrier has to be 0.7 eV lower to count, and one with a carrier trapped elsewhere 0.5 eV. Charges that weren't tried can be lower, as the film itself can trap further carriers. A bond is any contact within 0.45 Å of the covalent radii's sum that no third atom bridges at over 80°. Formation energies have the Fermi level at the method's own valence edge, and exchange atoms with Ge and tetragonal In. They leave out what the glass itself gained, where undoing the defect shows a gain. If the Ge held all the change, its formal valence would be the charge plus 3. An atom's spin or share is that in its Voronoi cell.", "charges_tried": ["+1", "0", "−1"], "site": "4 of 6", "place_angstrom": [2.78, 7.56, 5.02], "bonds_of_the_In_that_was_there_in_r2scan": "O at 2.02, O at 2.11, O at 2.14, O at 2.17, O at 2.19 Å", "the_host_cells_atoms_by_number_of_bonds_in_r2scan": {"In": {"5": 16, "6": 25, "7": 1}, "O": {"3": 15, "4": 48}}, "structure_before_relaxing_made_from_the_r2scan_host": {"lattice_angstrom": [[11.065, -0.025, -0.082], [-0.024, 11.405, -0.085], [-0.082, -0.088, 11.053]], "positions_angstrom": {"In1": [8.84, 1.53, 5.08], "In2": [5.05, 3.74, 8.71], "In3": [10.46, 8.5, 9.75], "In4": [7.04, 4.01, 0.15], "In5": [0.55, 2.25, 2.66], "In6": [8.77, 4.31, 2.78], "In7": [9.03, 1.55, -0.04], "In8": [5.13, 9.48, 7.34], "In9": [0.95, 8.67, 1.76], "In10": [10.3, 5.1, -0.12], "In11": [3.5, 0.3, 2.47], "In12": [4.04, 6.33, 2.35], "In13": [6.45, 11.08, 4.79], "In14": [0.79, 10.84, 4.86], "In15": [10.57, 0.5, 8.07], "In16": [8.68, 9.42, 6.64], "In17": [0.68, 5.56, 2.95], "In18": [6.05, 3.69, 5.42], "In19": [9.14, 5.66, 5.47], "In20": [1.12, 0.3, 11.08], "In21": [3.44, 1.23, 5.98], "In22": [7.94, 6.73, 8.48], "In23": [7.13, 9.77, 10.16], "In24": [9.36, 10.49, 2.14], "In25": [3.61, 3.4, 1.03], "In26": [8.83, 3.24, 8.22], "In27": [1.51, 9.59, 7.67], "In28": [0.26, 3.2, 5.63], "In29": [6.09, 9.17, 1.9], "In30": [4.16, 6.69, 7.74], "In31": [2.34, 1.89, 8.66], "In32": [6.37, 7.32, 4.93], "In33": [6.74, 1.19, 2.37], "In34": [3.03, 4.42, 5.59], "In35": [4.85, 0.81, 10.42], "In36": [8.91, 7.4, 1.44], "In37": [6.61, 1.07, 7.85], "In38": [2.28, 6.29, -0.33], "In39": [5.52, 6.6, 10.56], "In40": [0.46, 5.95, 7.73], "In41": [3.27, 9.35, 10.58], "O42": [2.46, 5.11, 1.43], "O43": [6.79, 9.26, 5.71], "O44": [5.92, 10.83, 8.83], "O45": [1.77, 0.32, 7.19], "O46": [2.2, 1.81, 1.49], "O47": [1.46, 8.16, 10.7], "O48": [3.85, 5.66, 9.51], "O49": [8.24, 0.14, 3.56], "O50": [5.25, 4.88, 1.05], "O51": [11.07, 9.81, 3.15], "O52": [3.38, 8.84, 8.47], "O53": [11.06, 6.64, 1.18], "O54": [1.44, 3.82, 3.94], "O55": [8.21, 5.45, 1.16], "O56": [10.47, 10.43, 6.42], "O57": [7.01, 3.02, 7.22], "O58": [8.24, 7.32, 6.39], "O59": [6.63, 5.13, 9.47], "O60": [3.58, 2.87, 10.08], "O61": [9.71, 6.15, 3.46], "O62": [7.8, 11.31, 0.62], "O63": [2.48, 11.9, 4.15], "O64": [3.86, 5.81, 4.33], "O65": [0.76, 5.15, 9.63], "O66": [1.99, 7.34, 3.07], "O67": [10.56, 0.79, 1.21], "O68": [7.02, 8.07, 0.27], "O69": [0.31, 10.41, 9.38], "O70": [11.19, 5.28, 5.73], "O71": [10.65, 3.9, 1.74], "O72": [10.04, 2.18, 6.87], "O73": [2.97, 0.06, 9.98], "O74": [0.15, 7.96, 7.95], "O75": [4.93, 11.21, 6.18], "O76": [8.68, 1.02, 8.98], "O77": [7.92, 2.69, 1.58], "O78": [5.33, 7.76, 3.17], "O79": [5.12, 10.16, 11.28], "O80": [4.01, 7.57, 0.57], "O81": [4.88, 1.68, 1.44], "O82": [0.49, 1.75, 9.63], "O83": [9.27, 5.19, 7.66], "O84": [5.41, 10.93, 2.96], "O85": [4.22, 2.85, 4.88], "O86": [8.98, 3.46, 10.27], "O87": [7.91, 0.17, 6.43], "O88": [4.85, 4.81, 6.9], "O89": [4.44, 1.85, 7.85], "O90": [9.27, 6.75, 10.09], "O91": [8.03, 8.84, 2.69], "O92": [10.06, 9.13, 0.68], "O93": [2.37, 6.24, 6.73], "O94": [9.25, 3.55, 4.64], "O95": [10.9, 1.33, 4.36], "O96": [4.63, 7.86, 6.05], "O97": [5.95, 7.7, 8.6], "O98": [6.3, 2.27, 9.95], "O99": [6.77, 1.96, 4.41], "O100": [7.1, 5.35, 4.65], "O101": [8.53, 9.07, 8.74], "O102": [2.01, 3.03, 6.82], "O103": [2.29, 10.34, 1.26], "O104": [1.96, 9.29, 5.66], "Ge105": [2.78, 7.56, 5.02]}}, "gap_in_hse06_ev": 2.11, "gap_in_r2scan_ev": 1.12, "levels": [{"charges": "+1/0", "above_valence_edge_in_hse06_ev": null, "below_conduction_edge_in_hse06_ev": null, "notes_on_hse06": ["Here there is no value, as a carrier is spread over the cell at charge 0."]}, {"charges": "0/−1", "above_valence_edge_in_hse06_ev": null, "below_conduction_edge_in_hse06_ev": null, "notes_on_hse06": ["Here there is no value, as a carrier is spread over the cell at charge 0 and −1."]}], "states_in_hse06": [{"charge": "+1", "unpaired_electrons": 0, "lowest_of_the_charges_tried_at_fermi_levels": "throughout the gap", "formation_energy_in_r2scan_ev": -1.74, "correction_included_in_hse06_ev": 0.07, "bonds_of_the_added_Ge": "O at 1.72, O at 1.76, O at 1.78, O at 1.83 Å", "other_minima": [{"uncorrected_energy_over_this_in_hse06_ev": 0.17, "unpaired_electrons": 0}], "unpaired_electrons_tried_in_either_method": [0], "starts": {"HSE06": 2, "r²SCAN": 7}, "largest_force_ev_per_angstrom": 0.014, "relaxed_positions_of_atoms_that_moved_over_0.15_angstrom": {"In1": [8.74, 1.69, 5.15], "In6": [8.63, 4.15, 2.88], "In10": [10.23, 5.09, 0.05], "In13": [6.72, 10.5, 4.59], "In16": [8.78, 9.37, 6.74], "In18": [6.05, 3.83, 5.27], "In21": [3.58, 1.09, 5.92], "In26": [8.66, 3.06, 8.21], "In28": [0.31, 3.2, 5.81], "In29": [6.04, 9.2, 1.74], "In30": [3.97, 6.66, 7.59], "In31": [2.35, 1.78, 8.55], "In32": [5.98, 7.11, 4.78], "In34": [3.14, 4.32, 5.37], "In36": [8.98, 7.4, 1.91], "In37": [6.49, 0.88, 7.53], "In39": [5.43, 6.66, 10.43], "In40": [-0.18, 5.95, 8.17], "O43": [6.82, 8.82, 5.79], "O45": [1.97, 0.15, 7.11], "O47": [1.45, 8.21, 10.9], "O48": [3.73, 5.72, 9.4], "O49": [8.18, 0.31, 3.59], "O53": [11.12, 6.7, 1.35], "O56": [10.61, 10.36, 6.58], "O57": [7.21, 2.63, 6.7], "O58": [9.01, 7.35, 6.77], "O63": [2.56, 11.71, 4.17], "O64": [4.55, 5.44, 4.2], "O65": [0.71, 5.06, 9.85], "O66": [2.18, 7.28, 3.43], "O70": [11.16, 5.17, 6.23], "O74": [0.55, 7.84, 8.34], "O75": [5.19, 11.1, 6.02], "O77": [7.91, 2.67, 1.37], "O78": [5.28, 7.81, 3.0], "O83": [8.85, 4.98, 7.63], "O85": [4.37, 2.67, 4.83], "O87": [7.98, -0.09, 6.27], "O90": [9.49, 6.61, 9.79], "O91": [7.9, 9.01, 2.8], "O92": [9.96, 9.02, 0.82], "O93": [2.46, 6.25, 6.16], "O94": [9.52, 3.61, 4.67], "O96": [4.28, 7.99, 5.77], "O97": [5.87, 7.57, 8.32], "O98": [6.25, 2.4, 9.81], "O99": [7.15, 2.79, 3.84], "O100": [7.24, 5.52, 4.88], "O102": [2.18, 2.9, 6.71], "O104": [1.73, 9.04, 5.64], "Ge105": [2.6, 7.66, 5.11]}}, {"charge": "0", "unpaired_electrons": 1, "carriers": "some spread over the cell", "bonds_of_the_added_Ge": "O at 1.72, O at 1.76, O at 1.78, O at 1.82 Å", "atoms_with_most_spin": [{"atom": "In11", "spin": 0.02, "from_the_added_atom_angstrom": 5.0, "bonds": "O at 2.03, O at 2.11, O at 2.19, O at 2.19, O at 2.24 Å"}], "other_minima": [{"uncorrected_energy_over_this_in_hse06_ev": 0.18, "unpaired_electrons": 1}], "unpaired_electrons_tried_in_either_method": [1], "starts": {"HSE06": 3, "r²SCAN": 16}, "largest_force_ev_per_angstrom": 0.009, "relaxed_positions_of_atoms_that_moved_over_0.15_angstrom": {"In1": [8.74, 1.69, 5.15], "In6": [8.63, 4.15, 2.88], "In10": [10.24, 5.09, 0.05], "In13": [6.73, 10.5, 4.59], "In16": [8.78, 9.37, 6.74], "In18": [6.05, 3.83, 5.26], "In21": [3.58, 1.09, 5.92], "In26": [8.65, 3.06, 8.22], "In28": [0.31, 3.19, 5.81], "In29": [6.04, 9.21, 1.75], "In30": [3.97, 6.66, 7.6], "In31": [2.35, 1.78, 8.56], "In32": [5.98, 7.11, 4.78], "In34": [3.14, 4.32, 5.38], "In36": [8.97, 7.4, 1.9], "In37": [6.49, 0.88, 7.53], "In39": [5.43, 6.66, 10.44], "In40": [-0.18, 5.95, 8.17], "O43": [6.83, 8.81, 5.81], "O45": [1.97, 0.15, 7.11], "O47": [1.45, 8.21, 10.89], "O48": [3.73, 5.72, 9.4], "O49": [8.19, 0.32, 3.59], "O53": [11.13, 6.69, 1.34], "O56": [10.62, 10.36, 6.58], "O57": [7.21, 2.63, 6.69], "O58": [9.02, 7.35, 6.77], "O63": [2.56, 11.71, 4.17], "O64": [4.55, 5.44, 4.2], "O65": [0.71, 5.05, 9.85], "O66": [2.18, 7.28, 3.43], "O70": [11.17, 5.17, 6.22], "O74": [0.55, 7.84, 8.33], "O75": [5.2, 11.1, 6.02], "O77": [7.92, 2.67, 1.37], "O78": [5.28, 7.81, 3.0], "O83": [8.86, 4.98, 7.62], "O85": [4.37, 2.67, 4.83], "O87": [7.99, -0.09, 6.27], "O90": [9.49, 6.6, 9.78], "O91": [7.9, 9.02, 2.81], "O92": [9.96, 9.02, 0.83], "O93": [2.46, 6.25, 6.16], "O94": [9.52, 3.61, 4.68], "O96": [4.28, 7.99, 5.76], "O97": [5.87, 7.57, 8.33], "O98": [6.26, 2.41, 9.8], "O99": [7.15, 2.79, 3.83], "O100": [7.25, 5.52, 4.88], "O102": [2.18, 2.9, 6.71], "O104": [1.73, 9.04, 5.64], "Ge105": [2.61, 7.66, 5.11]}}, {"charge": "−1", "unpaired_electrons": 0, "carriers": "some spread over the cell", "bonds_of_the_added_Ge": "O at 1.72, O at 1.76, O at 1.78, O at 1.82 Å", "other_minima": [{"uncorrected_energy_over_this_in_hse06_ev": 0.19, "unpaired_electrons": 0}], "unpaired_electrons_tried_in_either_method": [0, 2], "starts": {"HSE06": 2, "r²SCAN": 32}, "largest_force_ev_per_angstrom": 0.011, "relaxed_positions_of_atoms_that_moved_over_0.15_angstrom": {"In1": [8.74, 1.69, 5.15], "In6": [8.62, 4.16, 2.88], "In10": [10.24, 5.09, 0.05], "In13": [6.74, 10.49, 4.59], "In16": [8.78, 9.37, 6.75], "In18": [6.05, 3.84, 5.26], "In21": [3.58, 1.09, 5.92], "In26": [8.64, 3.06, 8.22], "In28": [0.31, 3.19, 5.81], "In29": [6.04, 9.21, 1.76], "In30": [3.97, 6.67, 7.6], "In31": [2.35, 1.78, 8.56], "In32": [5.99, 7.11, 4.79], "In34": [3.14, 4.32, 5.38], "In36": [8.95, 7.4, 1.9], "In37": [6.49, 0.89, 7.53], "In40": [-0.18, 5.95, 8.16], "O43": [6.83, 8.81, 5.82], "O45": [1.98, 0.16, 7.11], "O47": [1.45, 8.21, 10.89], "O48": [3.73, 5.71, 9.4], "O49": [8.19, 0.33, 3.59], "O53": [11.13, 6.69, 1.34], "O56": [10.62, 10.36, 6.58], "O57": [7.21, 2.63, 6.68], "O58": [9.03, 7.35, 6.77], "O63": [2.56, 11.71, 4.17], "O64": [4.55, 5.44, 4.2], "O65": [0.71, 5.05, 9.84], "O66": [2.18, 7.28, 3.43], "O70": [11.17, 5.18, 6.22], "O74": [0.55, 7.84, 8.32], "O75": [5.2, 11.1, 6.02], "O77": [7.92, 2.66, 1.37], "O78": [5.28, 7.81, 3.01], "O83": [8.86, 4.98, 7.62], "O85": [4.37, 2.67, 4.82], "O87": [7.99, -0.08, 6.27], "O90": [9.5, 6.6, 9.78], "O91": [7.9, 9.03, 2.83], "O92": [9.96, 9.02, 0.83], "O93": [2.46, 6.25, 6.16], "O94": [9.52, 3.62, 4.68], "O96": [4.28, 8.0, 5.76], "O97": [5.87, 7.58, 8.34], "O98": [6.26, 2.41, 9.79], "O99": [7.15, 2.8, 3.83], "O100": [7.25, 5.52, 4.87], "O102": [2.18, 2.91, 6.72], "O104": [1.73, 9.04, 5.64], "Ge105": [2.61, 7.66, 5.11]}}]}